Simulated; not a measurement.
{"formula": "Ba6Al4(B6O13)(B6O14)(BO3)2", "space_group": "P-1", "property": "relaxed structure and ground state", "method": {"name": "BEEF-vdW", "program": "VASP 6.6.1", "in_general": "The crystal is relaxed with density functional theory in VASP, a plane-wave PAW code, using BEEF-vdW, a nonlocal van der Waals functional that was trained on molecules, solids and surfaces, with spin. DFT starts from a learned potential's guess (PET-MAD or PET-OMat) where that lies near the starting structure, and from the starting structure too where the guess goes far. A few collinear magnetic orders are tried wherever a moment survives, and the relaxation keeps the starting symmetry unless such an order lowers it. All this is at 0 K, for perfectly ordered crystals, without zero-point energy, spin–orbit coupling or a Hubbard U. VASP gives the energies, forces and stresses, and our own optimiser moves the atoms and the cell, with the stress corrected for the finite cutoff."}, "values": {"volume_Å3_per_atom": 13.06, "density_g_per_cm3": 3.59, "formation_energy_eV_per_atom": -2.771, "band_gap_eV": 4.65, "least_direct_gap_eV": 4.65, "magnetic_order": "none"}, "structure": {"cell": {"a": 7.119, "b": 14.113, "c": 14.927, "alpha": 86.88, "beta": 88.83, "gamma": 83.81}, "sites": [["Ba", "2i", 0.043, 0.144, 0.2437], ["Ba", "2i", 0.0519, 0.6384, 0.2427], ["Ba", "2i", 0.2091, 0.9026, 0.4543], ["Ba", "2i", 0.2158, 0.4073, 0.453], ["Ba", "2i", 0.4228, 0.8859, 0.1751], ["Ba", "2i", 0.433, 0.3906, 0.1714], ["Al", "2i", 0.0525, 0.5917, 0.9658], ["Al", "2i", 0.0636, 0.1786, 0.958], ["Al", "2i", 0.2828, 0.642, 0.6272], ["Al", "2i", 0.2894, 0.1403, 0.6283], ["B", "2i", 0.0007, 0.6092, 0.7699], ["B", "2i", 0.0121, 0.1154, 0.7741], ["B", "2i", 0.1613, 0.669, 0.4453], ["B", "2i", 0.1645, 0.1667, 0.447], ["B", "2i", 0.23, 0.3669, 0.9339], ["B", "2i", 0.2539, 0.863, 0.9252], ["B", "2i", 0.4133, 0.4458, 0.65], ["B", "2i", 0.4196, 0.1179, 0.035], ["B", "2i", 0.426, 0.6246, 0.0353], ["B", "2i", 0.4268, 0.9444, 0.6506], ["B", "2i", 0.4327, 0.7227, 0.3386], ["B", "2i", 0.4317, 0.2258, 0.3386], ["B", "2i", 0.4733, 0.3733, 0.8041], ["B", "2i", 0.4981, 0.1268, 0.1986], ["O", "2i", 0.0415, 0.3678, 0.1412], ["O", "2i", 0.0437, 0.8453, 0.1427], ["O", "2i", 0.0712, 0.8575, 0.9478], ["O", "2i", 0.0718, 0.5932, 0.4258], ["O", "2i", 0.0811, 0.0906, 0.4224], ["O", "2i", 0.0809, 0.3027, 0.9651], ["O", "2i", 0.0916, 0.9481, 0.2609], ["O", "2i", 0.1062, 0.449, 0.2715], ["O", "2i", 0.1163, 0.4597, 0.9514], ["O", "2i", 0.1432, 0.6562, 0.726], ["O", "2i", 0.1652, 0.1529, 0.7311], ["O", "2i", 0.1664, 0.1933, 0.5353], ["O", "2i", 0.1778, 0.7, 0.5312], ["O", "2i", 0.2316, 0.7256, 0.3736], ["O", "2i", 0.2378, 0.2281, 0.3805], ["O", "2i", 0.2895, 0.6239, 0.9731], ["O", "2i", 0.2964, 0.1181, 0.9669], ["O", "2i", 0.2904, 0.3519, 0.8418], ["O", "2i", 0.3093, 0.8591, 0.8366], ["O", "2i", 0.345, 0.5219, 0.5952], ["O", "2i", 0.3539, 0.0201, 0.5972], ["O", "2i", 0.3731, 0.1038, 0.1241], ["O", "2i", 0.3958, 0.5989, 0.1252], ["O", "2i", 0.3909, 0.8726, 0.9898], ["O", "2i", 0.3982, 0.3516, 0.9941], ["O", "2i", 0.4079, 0.2099, 0.2408], ["O", "2i", 0.4238, 0.7069, 0.241], ["O", "2i", 0.4396, 0.8542, 0.6184], ["O", "2i", 0.4455, 0.3571, 0.6143], ["O", "2i", 0.448, 0.4586, 0.7391], ["O", "2i", 0.4862, 0.9577, 0.7369], ["O", "2i", 0.4947, 0.8155, 0.353], ["O", "2i", 0.5002, 0.6825, 0.6516]], "relaxed_in": "BEEF-vdW", "starting_structure": "a measured one from the Crystallography Open Database", "before_relaxation": {"space_group": "P-1", "cell": {"a": 7.007, "b": 13.88, "c": 14.702, "alpha": 86.48, "beta": 88.99, "gamma": 83.46}, "sites": [["Ba", "2i", 0.0414, 0.1458, 0.2423], ["Ba", "2i", 0.0496, 0.6409, 0.242], ["Ba", "2i", 0.2122, 0.9055, 0.4539], ["Ba", "2i", 0.2159, 0.408, 0.4531], ["Ba", "2i", 0.428, 0.8879, 0.175], ["Ba", "2i", 0.4365, 0.3904, 0.172], ["Al", "2i", 0.0504, 0.5927, 0.965], ["Al", "2i", 0.0606, 0.1786, 0.9574], ["Al", "2i", 0.2824, 0.6418, 0.6267], ["Al", "2i", 0.2862, 0.1408, 0.6279], ["B", "2i", 0.0008, 0.6096, 0.7693], ["B", "2i", 0.009, 0.1146, 0.7731], ["B", "2i", 0.1579, 0.671, 0.4459], ["B", "2i", 0.1603, 0.1692, 0.4467], ["B", "2i", 0.2328, 0.3674, 0.932], ["B", "2i", 0.2532, 0.8631, 0.9257], ["B", "2i", 0.4165, 0.4451, 0.6478], ["B", "2i", 0.4184, 0.1189, 0.0344], ["B", "2i", 0.4239, 0.6253, 0.0346], ["B", "2i", 0.4251, 0.9444, 0.6487], ["B", "2i", 0.4297, 0.7249, 0.3384], ["B", "2i", 0.431, 0.2268, 0.3397], ["B", "2i", 0.4791, 0.3731, 0.8033], ["B", "2i", 0.4978, 0.1275, 0.1992], ["O", "2i", 0.0455, 0.3628, 0.1416], ["O", "2i", 0.0495, 0.8474, 0.1429], ["O", "2i", 0.0704, 0.8541, 0.9475], ["O", "2i", 0.0718, 0.5944, 0.4251], ["O", "2i", 0.0781, 0.0927, 0.4229], ["O", "2i", 0.0804, 0.3062, 0.963], ["O", "2i", 0.0959, 0.9496, 0.2626], ["O", "2i", 0.1057, 0.45, 0.2699], ["O", "2i", 0.1167, 0.4602, 0.9514], ["O", "2i", 0.1481, 0.6542, 0.7271], ["O", "2i", 0.1618, 0.1524, 0.731], ["O", "2i", 0.1637, 0.197, 0.5353], ["O", "2i", 0.1713, 0.7014, 0.5326], ["O", "2i", 0.2299, 0.7291, 0.3744], ["O", "2i", 0.2335, 0.2306, 0.3796], ["O", "2i", 0.2888, 0.6241, 0.9712], ["O", "2i", 0.2939, 0.117, 0.9666], ["O", "2i", 0.2939, 0.3541, 0.84], ["O", "2i", 0.3095, 0.8564, 0.8363], ["O", "2i", 0.3438, 0.5227, 0.5926], ["O", "2i", 0.3489, 0.0215, 0.5949], ["O", "2i", 0.373, 0.1035, 0.1245], ["O", "2i", 0.3898, 0.5997, 0.1251], ["O", "2i", 0.3916, 0.869, 0.9908], ["O", "2i", 0.3989, 0.3515, 0.9935], ["O", "2i", 0.407, 0.2103, 0.2415], ["O", "2i", 0.4196, 0.7079, 0.2417], ["O", "2i", 0.4431, 0.8547, 0.616], ["O", "2i", 0.448, 0.356, 0.6131], ["O", "2i", 0.4587, 0.4586, 0.7366], ["O", "2i", 0.4843, 0.9577, 0.7363], ["O", "2i", 0.4966, 0.8169, 0.3523], ["O", "2i", 0.4998, 0.6813, 0.6508]]}}, "measured": ["The calculation began from the structure of COD 1560698 (Chen et al., Journal of Solid State Chemistry, 2016, doi:10.1016/j.jssc.2016.10.014)."], "notes_on_the_results": {"notes": ["Relaxed Ba₆Al₄(B₆O₁₃)(B₆O₁₄)(BO₃)₂: space group P-1, 114 atoms in the primitive cell, 13.06 Å³ per atom, 3.59 g/cm³", "Neighbours: Ba1 has 10 O (8 at 2.74 to 3.04 and 2 at 3.43 to 3.51 Å) [1 more O at 3.97 Å]. Ba2 has 9 O at 2.67 to 3.30 Å [1 more O at 3.56 Å]. Ba3 and Ba4 have 10 O at 2.70 to 3.46 Å [more O from 3.94 Å]. Ba5 has 9 O at 2.66 to 3.26 Å [1 more O at 3.75 Å]. Ba6 has 9 O (8 at 2.72 to 2.97 and 1 at 3.40 Å) [1 more O at 3.80 Å]. Al1 has 5 O at 1.79 to 2.00 Å. Al2, Al3 and Al4 have 4 O at 1.75 to 1.79 Å [AlO₄ tetrahedron, angles 103 to 116°]. B1, B2, B3, B4, B6, B7, B8, B9 and B10 have 3 O at 1.35 to 1.42 Å. B5, B11, B12, B13 and B14 have 4 O at 1.44 to 1.52 Å. O1, O20 and O21 have 1 B at 1.36 to 1.40 Å, 1 Al at 1.79 Å (B–O–Al 127 to 135°) and 2 Ba (1 at 2.89 to 3.03 and 1 at 3.43 to 3.46 Å). O2, O10, O11, O12 and O13 have 1 B at 1.39 to 1.42 Å, 1 Al at 1.75 to 1.77 Å (B–O–Al 131 to 138°) and 2 Ba at 2.87 to 3.40 Å. O3, O16 and O17 have 1 B at 1.35 to 1.36 Å, 1 Al at 1.77 to 1.80 Å (B–O–Al 128 to 139°) and 1 Ba at 2.88 to 2.99 Å. O4, O5, O7 and O8 have 1 B at 1.35 to 1.36 Å and 3 Ba at 2.67 to 3.04 Å. O6 has 1 B at 1.52 Å, 2 Al at 1.78 and 2.00 Å and 1 Ba at 3.30 Å. O9 has 1 B at 1.50 Å and 2 Al at 1.88 and 1.89 Å. O14, O15, O22, O23, O26 and O27 have 2 B at 1.37 to 1.52 Å (120 to 131° apart) and 2 Ba at 2.66 to 3.11 Å. O18, O19, O24, O25, O28, O29, O30 and O31 have 2 B at 1.37 to 1.50 Å (117 to 125° apart) and 1 Ba at 2.75 to 2.98 Å. O32 and O33 have 1 B at 1.45 Å, 1 Al at 1.75 to 1.76 Å (B–O–Al 136°) and 2 Ba at 2.73 to 2.82 Å. The shortest Al–Al distance is 2.90 Å, Ba–B 3.17 Å and Ba–Al 3.59 Å.", "Formation energy: −2.771 eV per atom, from bcc Ba (space group Im-3m), fcc Al (space group Fm-3m), α-rhombohedral B (space group R-3m) and O₂ molecules.", "Magnetism: no moments survive from a start with parallel spins.", "Band gap (BEEF-vdW): 4.65 eV, direct, at Γ."]}, "run_times": {"this_calculation": ["The learned potential PET-MAD, first guess at the structure, which DFT may not use (114 atoms): 1.8 min on 4 vCPUs (AMD EPYC).", "VASP, BEEF-vdW single point, 2 runs (114 atoms): 30 min (4 k-points, spin-polarised, light settings) and 57 min (16 k-points) on 32 vCPUs (AMD EPYC).", "The learned potential PET-OMat, finite-difference Hessian to precondition DFT's relaxation (114 atoms): 91 s on 4 vCPUs (AMD EPYC).", "VASP, BEEF-vdW relaxation (114 atoms, 4 k-points, 4 steps): 1.9 h on 32 vCPUs (AMD EPYC).", "VASP, BEEF-vdW single point with band energies (114 atoms, 8 k-points, bands at 49 k-points): 2.6 h on 32 vCPUs (AMD EPYC).", "Together these used 192 vCPU-hours."]}}